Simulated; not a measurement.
{"formula": "Rh2PdSn", "space_group": "I4/mmm", "property": "electric field gradients and quadrupole couplings", "method": {"name": "r²SCAN", "program": "our DFT code", "known_error": "In our tests on 74 crystals, none a known magnet or with a U, 83 quadrupole couplings lay typically 10% from the measured ones, but small ones can be far off, and in four salts with nearly degenerate d orbitals Fe's Mössbauer splittings were mostly 1.6 to 3 times too large."}, "notes": ["The gradients are for atoms at rest. Vzz is the tensor's principal value of largest size. A coupling is the size of eQVzz/h, for the isotope's tabulated quadrupole moment Q (Stone, IAEA, INDC(NDS)-0833, 2021).", "Spin–orbit coupling is left out, which can move the gradients at and beside Sn. In our tests it moved some heavy elements' by next to nothing, and Bi's in Bi₂Se₃ by over half.", "The gradient at Pd is what is left of large parts that cancel. In our repeats of gradients over 0.3 × 10²¹ V/m² that passed our other checks, our DFT code's and VASP's sizes differed by over a quarter at 3 of 36 sites of Pd and 12 of 55 of Pt.", "The gradients are those of the magnetic state, whose order, uneven filling of the orbitals or slight distortion can give a site a gradient or an asymmetry that the structure's symmetry forbids. Where it makes a site's atoms differ, the largest is given. An NQR line leaves out the hyperfine field of that order, which would split it."], "caution": "Some of these results are doubtful; see the notes after them.", "structure": {"cell": {"a": 4.118, "c": 7.277}, "sites": [["Rh", "4d", 0, 0.5, 0.25], ["Pd", "2a", 0, 0, 0], ["Sn", "2b", 0, 0, 0.5]], "relaxed_in": "r²SCAN", "starting_structure": "a calculated one from the Alexandria database"}, "values": {"sites": {"Rh": {"Vzz_1e21_V_per_m2": 0.54, "asymmetry": 0.0}, "Pd": {"Vzz_1e21_V_per_m2": -0.04}, "Sn": {"Vzz_1e21_V_per_m2": -3.67, "asymmetry": 0.0}}}, "ground_state": {"method": "r²SCAN", "program": "our DFT code", "energy_above_hull_meV_per_atom": 68, "magnetic_order": "ferromagnetic", "kind_of_order_is_decided_in_this_method": false}, "notes_on_the_results": {"notes": ["By Löwdin's projections, Pd's d orbitals hold 9.24 electrons, and dxy + dx²−y² − (dxz + dyz)/2 − dz² is +0.04, with z along the axis of Vzz. These counts move charge from anions to cations, so they compare only between sites with like neighbours, and to about 0.03 electron. A positive imbalance makes Vzz more positive, but uneven p orbitals, which aren't counted, often outweigh it.", "At Rh and Sn, a coarser mesh of k-points may change the gradient by up to a quarter, or by 0.04 × 10²¹ V/m² where it is small.", "At Pd the asymmetry comes out as 0.00, with Vzz along c, and 105Pd's coupling and highest NQR line as 0.58 and 0.174 MHz. Only Vzz is given as a value, and it shows only that the gradient is near zero, since in a metal so small a one may be mostly the k-mesh's noise.", "The remaining notes are on the crystal's structure and ground state.", "The magnetic order is undecided, since the lowest states are too close to rank with confidence. DFT often gives a metal weak moments that the real one lacks, so this one's may not be real."]}, "run_times": {"this_property": ["Our DFT code, r²SCAN single point with electric field gradients, 2 runs (4 atoms, spin-polarised): 43 s (6,400 k-points) and 1.8 min (18,000 k-points) on 16 vCPUs (AMD EPYC).", "Our DFT code, r²SCAN single point (4 atoms, 3,456 k-points, spin-polarised): 92 s on 4 vCPUs (AMD EPYC).", "Together these used 46 vCPU-minutes."]}}